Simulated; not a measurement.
{"formula": "La2YbH8", "space_group": "Immm", "property": "orbital make-up of the electronic states", "method": {"name": "r²SCAN, with Löwdin's projections of the states", "program": "our DFT code", "known_error": "In our tests on 61 crystals, our DFT code and VASP agreed within 0.05 eV on a centre and 1 point on a share nine times in ten, but another choice of orbitals often changes a share by 10 to 60% of itself, and typically moves a centre by 0.1 eV, or by 0.3 for an early metal's d and 0.7 for a metal's p."}, "notes": ["Our DFT code projects the states on free atoms' orbitals, made orthogonal by Löwdin's method, and our own script averages over energy, so counts and shares are approximate.", "The values leave out spin–orbit coupling.", "The remaining notes are on the crystal's structure and ground state.", "r²SCAN binds trivalent Yb too weakly, by about 0.6 eV for each Yb atom beyond its usual error, and divalent YbCl₂ by 0.4, in our tests against measurement."], "caution": "The crystal's structure or ground state is in some doubt; see the notes after the results.", "values": {"filled_shells": null, "shares_at_the_fermi_level_percent": null}, "structure": {"cell": {"a": 3.975, "b": 5.31, "c": 11.826}, "sites": [["La", "4i", 0, 0, 0.3262], ["Yb", "2a", 0, 0, 0], ["H", "4h", 0, 0.2455, 0.5], ["H", "4j", 0.5, 0, 0.1869], ["H", "8l", 0, 0.2598, 0.147]], "relaxed_in": "r²SCAN", "starting_structure": "a guess, made by putting other elements into another crystal's structure, and relaxing or resizing it with learned potentials"}, "ground_state": {"method": "r²SCAN", "program": "our DFT code", "energy_above_hull_meV_per_atom": 0, "magnetic_order": "ferromagnetic", "kind_of_order_is_decided_in_this_method": false}, "notes_on_the_results": {"notes": ["A run for this analysis departs from the ground state's: a moment differs by 0.27 μB. So one of the two isn't converged, or they are in different states. For that reason its figures, which follow, don't count as the crystal's values. Filled states per atom, of the shells that this analysis covers, with their centre, and in brackets their mean energies around the 10% and the 90% mark: La 5d, 1.8 electrons at −4.51 eV (−5.73 to −2.61); La 4f, 0.2 electrons at −3.40 eV (−4.72 to −1.29); Yb 5d, 1.5 electrons at −4.40 eV (−5.69 to −2.79); Yb 4f, 13.8 electrons at −0.34 eV (−0.46 to −0.15); H 1s, 1.1 electrons at −4.46 eV (−6.05 to −3.07). Energies are from the Fermi level, and states are counted down to −12 eV, or −17 for La 5d and Yb 5d. A shell may have gaps between its marks, and a little weight in a distant band can pull either one far out. The d shells of La and Yb are wide enough to take in part of their neighbours' states, so their counts can be too high. The f shell of La is empty in the free atom, so what is counted in it is mixed in from other states, and depends much on the projection.", "A run for this analysis departs from the ground state's: a moment differs by 0.27 μB. So one of the two isn't converged, or they are in different states. For that reason its figures, which follow, don't count as the crystal's values. States at the Fermi level, per eV and per atom of each element: La 5d 0.132, La 4f 0.034, Yb 5d 0.158, Yb 4f 3.287 and H 1s 0.006. So the states there are 7% La 5d, 2% La 4f, 4% Yb 5d, 85% Yb 4f, 1% H 1s and 1% in other orbitals. The d shells of La and Yb are wide enough to take in part of their neighbours' states, so their shares can be too high. All the states, of both spins, per eV and atom: 0.350 at the Fermi level. Below it they average 1.232 over 0.3 eV and 0.847 over 1.5 eV, and above it 0.152 and 0.308. Within 1.5 eV of the Fermi level, and averaged over about 0.1 eV, that density is highest (4.02) at −0.40 eV, and stays above half of that from −0.47 to −0.23 eV. Unaveraged, it is under 0.002, as in a gap or a very light band, from about −1.81 to −0.56 eV.", "The remaining notes are on the crystal's structure and ground state.", "The magnetic order is undecided, since the lowest states are too close to rank with confidence. DFT often gives a metal weak moments that the real one lacks, so this one's may not be real.", "r²SCAN puts ytterbium's filled 4f states too high, which often closes a gap, and then makes its magnetic order unreliable. In that functional the crystal's electrons nearly fill whole bands, so the real one may well be a semiconductor.", "Spin–orbit coupling takes the ground state's density of states at the Fermi level from 0.35 to 0.63 per eV per atom. So large a change may come from a sharp peak, and is then unreliable.", "Its moment on Yb probably comes from its 4f states lying too high, since divalent Yb has none."]}, "run_times": {"this_property": ["Our DFT code, r²SCAN single point with density of states, 2 runs (11 atoms, 17×17×17 k-mesh for the density of states, spin-polarised): 1.7 min (10×10×10 k-mesh) and 3.8 min (14×14×14 k-mesh) on 16 vCPUs (Intel Xeon)."]}}